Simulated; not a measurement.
{"property": "XPS core-level shifts at a defect", "host": "4H-SiC", "formula": "SiC", "space_group": "P6_3mc", "defect": "P on a site of C next to P on a site of Si", "symbol": "P_C–P_Si(0)", "charge": 0, "series": ["Core-level shifts of P in 4H-SiC", "Core-level shifts of the host's atoms around a guest on a site of C next to P on a site of Si in 4H-SiC"], "method": "Every value is calculated by DFT, and not measured, in the plane-wave PAW program VASP 6.6.1. The cell has 160 sites, on a lattice from r²SCAN in our DFT code, with one mean-value k-point, a cutoff of 410 eV and the PAW files C, P_GW and Si_GW. The start is the lowest state of this charge in an earlier search of many sites, shapes and spins, in r²SCAN and HSE06. Its relaxation is in the meta-GGA r²SCAN, as a closed shell. That state's bonds, charges and core levels are used to choose at most three atoms, within 5.5 Å of the defect. On that structure, r²SCAN, the screened hybrid HSE06 and the GGA PBEsol give each one's binding energy as the difference of two total energies (ΔSCF), without and with a whole core hole. Its electron leaves the cell, the valence electrons relax, and the atoms and the other core electrons are held. The hole has no spin, and there is no spin–orbit coupling. Such an energy holds a constant of the PAW file, so only its shift is given, from a reference in the same supercell. Our own code aligns each cell with the perfect one by its far atoms' core levels, and takes out the potential of a charged defect's images, as Kumagai and Oba's point charges (Phys. Rev. B 89, 195205) in the crystal's calculated static permittivity. Bader charges are from critic2, with the smooth valence density summed in the whole density's basins, so they can differ from all-electron ones. The warm-ups start from neutral atoms' density, which in a charged cell draws a harmless warning from VASP's mixer (BRMIX).", "definitions": "A positive shift is to a higher binding energy. It's that between two peaks of one sample, with one Fermi level, in the limit of few defects. A defect that moves the Fermi level also moves all the peaks together, which isn't counted. A charged defect's own potential is counted, with no screening by free carriers or by a nearby defect of the other sign. The initial-state part is from the Kohn–Sham core level in the ground state, and the screening part is the rest, which is negative where the electrons screen the hole better than at the reference. The final state is the one that an SCF with a closed shell reached, and there are no satellites, widths or intensities. Few atoms lie beside a dilute defect, so a shift doesn't show that its peak could be seen. A small v is a vacancy.", "lab_check": "This method missed its lab check, whose mark was a mean miss of 25%. On 36 shifts of a host's atom with one or two known bonds changed, r²SCAN's mean miss was 0.63 eV, or 56% of the measured shifts' mean size (59% in HSE06 and 52% in PBEsol). Of the 34 that were measured at 0.3 eV or more, it gave 33 the right sign and 1 almost no shift, but it gave the smaller shift of Si–H in silicon the wrong sign. All are lines of O, C, Si, Ge or As, so no metal's line was checked, and none was measured at a lone defect in a bulk crystal. They are of the same bond at a surface, at an interface or in a film, where its strain, screening and charge differ. Our shift was too large in 13 of the 14 where our defect was charged (mostly O–H), and too small in 15 of the 22 where it was neutral. On 6 shifts between two forms of a guest, mostly in heavily doped or implanted samples, r²SCAN's mean miss was 2.55 eV (89%), with every sign right. Most of that miss is from two shifts in SiO₂ between forms of opposite charge, which it made about 2.5 times too large.", "known_error": "In our tests in r²SCAN, a cell about twice as large moved 35 shifts at 16 charged defects by a mean 0.02 eV (1.5% of their mean size) and at most 0.08, and 12 shifts at 6 neutral ones by a mean 0.04 eV (6%) and at most 0.15, at a deep defect in silicon. A cutoff of 600 eV with harder PAW files for the light elements moved 20 shifts by a mean 0.01 eV (0.7%). Like atoms' core levels in the perfect cells differ by up to 0.04 eV, and mostly by under 0.01, so a shift of under 0.1 eV means little. Searching 61 defects again, with three times the random moves, found a lower state at 7 of their 183 stable charges (4%).", "notes": ["In our tests on a few gas molecules, the frozen core of this PAW file for P made P 2p shifts about 8% larger than all-electron ΔSCF's in PySCF."], "lines": [{"line": "P 2p", "atom": "P1", "which": "the defect's own P", "neighbours_in_r²SCAN": "3 Si at 2.14 to 2.15 Å and 1 P at 2.40 Å", "Bader_charge_in_r²SCAN_e": -1.76, "against": "the line of P_Si(+1) in the same crystal", "shift_eV": {"r²SCAN": -4.1, "HSE06": -4.18, "PBEsol": -3.82}, "agreement_between_methods": "The three methods agree on the sign. They span 0.36 eV, or 9% of their mean size.", "parts_in_r²SCAN_eV": {"initial_state": -3.86, "screening": -0.24}, "alignment_and_images_included_in_r²SCAN_eV": -0.26, "reference_sites_in_r²SCAN": [{"neighbours": "4 C at 1.82 Å", "Bader_charge_e": 2.33}]}, {"line": "P 2p", "atom": "P2", "which": "the defect's own P", "neighbours_in_r²SCAN": "3 C at 1.81 to 1.82 Å, 1 P at 2.40 Å and 3 Si at 2.54 to 2.55 Å", "Bader_charge_in_r²SCAN_e": 1.37, "against": "the line of P_Si(+1) in the same crystal", "shift_eV": {"r²SCAN": -2.04, "HSE06": -2.1, "PBEsol": -1.88}, "agreement_between_methods": "The three methods agree on the sign. They span 0.22 eV, or 11% of their mean size.", "parts_in_r²SCAN_eV": {"initial_state": -1.68, "screening": -0.36}, "alignment_and_images_included_in_r²SCAN_eV": -0.26, "reference_sites_in_r²SCAN": [{"neighbours": "4 C at 1.82 Å", "Bader_charge_e": 2.33}]}, {"line": "C 1s", "atom": "C3", "which": "the C whose bonds the defect changes most, or one of several such, which is on or near a site of its own, 1.8 Å from the nearest part of the defect", "neighbours_in_r²SCAN": "1 P at 1.81 Å and 3 Si at 1.89 to 1.90 Å", "Bader_charge_in_r²SCAN_e": -2.51, "against": "the line of C on the same kind of site in the perfect crystal", "shift_eV": {"r²SCAN": 0.29, "HSE06": 0.29, "PBEsol": 0.32}, "shift_from_the_mean_line_of_all_its_sites_eV": {"r²SCAN": 0.27, "HSE06": 0.27, "PBEsol": 0.29}, "agreement_between_methods": "The three methods agree on the sign. They span 0.03 eV, or 10% of their mean size.", "parts_in_r²SCAN_eV": {"initial_state": 0.5, "screening": -0.21}, "alignment_and_images_included_in_r²SCAN_eV": 0.08, "reference_sites_in_r²SCAN": [{"is_this_atom's": true, "share": 0.5, "neighbours": "4 Si at 1.88 to 1.90 Å", "Bader_charge_e": -2.73, "shift_from_the_mean_eV": -0.03}, {"share": 0.5, "neighbours": "4 Si at 1.89 Å", "Bader_charge_e": -2.73, "shift_from_the_mean_eV": 0.03}]}], "structure_in_r²SCAN": {"shape": "One P lies on a 4-fold site of C, with 3 Si at 2.14 to 2.15 Å and 1 P at 2.40 Å. One P lies 0.68 Å from a 4-fold site of Si, with 3 C at 1.81 to 1.82 Å, 1 P at 2.40 Å and 3 Si at 2.54 to 2.55 Å. Those two atoms are 2.40 Å apart. The site of C that holds P is of kind 1 of 2, which has 4 Si at 1.88 to 1.90 Å in the perfect crystal. The site of Si that holds P is of kind 1 of 2, which has 4 C at 1.88 to 1.89 Å in the perfect crystal.", "largest_force_eV_per_Å": 0.02, "triplet_above_the_closed_shell_at_this_structure_and_k_point_eV": 1.25, "nearest_and_most_shifted_atoms": {"columns": "atom, x, y and z (Å from the defect's middle), Bader charge (e), and initial-state shift (eV; C 1s, P 2p and Si 2p) from its own site in the perfect crystal, or for one of the defect's own atoms from its reference", "rows": ["P1 -0.980 0.567 -0.399 -1.76 -3.86", "P2 0.981 -0.567 0.400 +1.37 -1.68", "C3 0.433 -2.057 -0.477 -2.51 +0.50", "C4 2.004 0.652 -0.475 -2.51 +0.52", "C5 0.431 -0.248 2.101 -2.51 +0.45", "Si6 -1.117 2.605 0.229 +2.67 -0.04", "Si7 -2.817 -0.334 0.229 +2.67 -0.02", "Si8 -1.117 0.646 -2.547 +2.65 -0.02", "Si9 2.000 -2.879 0.198 +2.73 -0.09", "Si10 2.004 -1.157 2.648 +2.72 -0.07", "Si11 3.505 -0.292 0.198 +2.73 -0.06", "C12 1.976 -2.950 2.080 -2.75 -0.16", "C13 3.541 -2.043 -0.481 -2.75 -0.15", "C14 3.546 -0.237 2.082 -2.75 -0.14", "C15 0.441 -0.256 -3.042 -2.73 +0.08", "C16 -1.120 2.455 2.089 -2.74 +0.08", "C17 1.970 -4.673 -0.456 -2.73 -0.19", "C18 5.048 0.627 -0.455 -2.73 -0.17", "C19 1.977 -1.142 4.575 -2.73 -0.19"]}, "references": {"P_Si(+1)": "One P lies on a 4-fold site of Si, with 4 C at 1.82 Å. The site of Si that holds P is of kind 1 of 2, which has 4 C at 1.88 to 1.89 Å in the perfect crystal."}, "primitive_cell_Å": ["3.0779 0.0000 0.0000", "-1.5390 2.6655 0.0000", "0.0000 0.0000 10.0772"], "supercell_matrix": [[0, 4, 0], [2, -1, -1], [-5, -2, 0]], "nearest_image_Å": 12.3}, "run_times": ["r²SCAN relaxation in VASP, with core levels and a triplet's single point, 2 runs (160 atoms): 224 to 488 s each on 16 vCPUs (Intel Xeon).", "r²SCAN relaxation of the perfect cell in VASP, with core levels and Bader charges (160 atoms): 369 s on 16 vCPUs (AMD EPYC).", "r²SCAN single point in VASP, and its Bader charges in critic2, 3 runs (160 atoms): 176 to 301 s each on 16 vCPUs (AMD EPYC).", "r²SCAN single points without a core hole and with each, in VASP, from a semilocal warm-up, 3 runs (160 atoms): 296 to 1,991 s each on 16 vCPUs (AMD EPYC).", "HSE06 single point without a core hole, in VASP, from a semilocal warm-up, 3 runs (160 atoms): 352 to 651 s each on 16 vCPUs (AMD EPYC).", "HSE06 single point with a core hole, in VASP, from a semilocal warm-up, 6 runs (160 atoms): 382 to 780 s each on 16 vCPUs (AMD EPYC).", "PBEsol single points without a core hole and with each, in VASP, from a semilocal warm-up, 3 runs (160 atoms): 174 to 350 s each on 16 vCPUs (AMD EPYC).", "PBEsol single point without a core hole, in VASP, from a semilocal warm-up (160 atoms): 72 s on 16 vCPUs (AMD EPYC)."]}